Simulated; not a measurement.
{"film": "amorphous TeO₂", "guest": "Ru", "charge": "+1", "method": "Plane-wave PAW DFT in our DFT code, at Γ, in fixed periodic cells with one added atom of the guest. Many starts were proposed by a learned potential, and r²SCAN found every structure here, with a cutoff of 330 eV, coarse grids and a held total spin. Energies are single points at those structures, with a free spin and the program's search for lower electronic states, in r²SCAN, r²SCAN+rVV10 and PBEsol at 570 eV, and in HSE06 and DD-PBE0 at 510 eV. (The cutoffs are smooth, and the program's warnings quote their upper ends, 10% higher.) Another method may prefer another site, spin or path than r²SCAN's. DD-PBE0 is PBE0 with 1/ε∞ of exact exchange, here 0.22. A full shell with a wide gap was tested for a magnetic state only in r²SCAN. There is no spin–orbit coupling, and no thermal or zero-point term. A cell's highest filled and lowest empty Kohn–Sham levels are given where they lie at the guest, shifted for its images, which can put them outside the gap.", "cells": "The film is modelled by 6 periodic cells, with no surface, which were chosen from 8 for a low energy and a wide gap. First the learned potential PET-MAD-S 1.6 quenched them from the melt at a median rate of about 50 K/ps, with springs to keep hot anions from pairing. r²SCAN, in an earlier build of our DFT code, then aged each by keeping whichever of over 100 local disturbances lowered it, and r²SCAN+rVV10 relaxed it to zero stress. This record uses 2 of them.", "check_against_measurements": "This film and charge haven't been checked. In the method's main check, which it missed, singly charged ions' barriers in SiO₂ and As₂Se₃ were about a quarter too low. Six looser comparisons were from 56% too low to 31% too high, and four disputed or doubtful measurements were missed by factors of 2 to 9.", "known_errors": "Cells' barriers scatter by a median 21% of their mean. A missed chain leaves a barrier too high, and a missed site too low. Searched twice as hard from another seed, 11 barriers under 2.8 eV moved by a mean of 7% (37% at worst). Higher ones are usually too high: 11 moved by a mean of 12% (39% at worst), mostly downwards. The RPA, at r²SCAN's structures, differed from 113 full shells' barriers by a mean of 4%, and VASP's r²SCAN from 14 barriers by 1%. In cells four times as large, 9 barriers at charge +1 moved by a mean of 1.4%, and 3 other saddles weren't found again. Real films have rarer and deeper traps, and other defects, than a few small cells do.", "film_alone": {"atoms_in_a_cell": {"O": 68, "Te": 34}, "density_g_per_cm3": 5.61, "r²SCAN_permittivity_at_Γ_as_a_median_of_three_cells": {"static": 24.56, "optical": 4.49}, "gap_at_Γ_eV": {"r²SCAN": 3.12, "r²SCAN+rVV10": 3.09, "PBEsol": 2.74, "HSE06": 3.91, "DD-PBE0": 4.42}}, "definitions": "A cell's barrier is the highest top on the lowest chain of hops found that takes the guest from its lowest site to a site at least 10 Å away, and counts from the lowest site. The search, in r²SCAN, pulled the guest from the low sites in many directions, ran elastic bands between some of them, converged the saddles that mattered, and relaxed to both sides of each. The other methods were run only at the first site and r²SCAN's one or two highest tops, so they can miss their own highest. It's that atom's own barrier, with no field and no other defect. The charge is the whole cell's, and the barrier has no correction for its images. The film's strain energy is that of its atoms as they stand, with the guest taken away, over the untouched film. Its lasting change compares the last site with the first, each emptied and relaxed. Two of the film's atoms count as bonded up to 0.33 Å over their covalent radii's sum, unless both are Si, Ge, B or P and they share two or more N, O or C neighbours. A bond is listed as broken or made only if their distance also changes by over 0.5 Å, and a metal's contacts with metals, Si or Ge aren't listed.", "this_charge's_mean_energy_over_the_stablest_at_mid-gap_eV": {"r²SCAN": 0.0, "HSE06": 0.06}, "mean_barrier_eV": {"r²SCAN": 2.67, "r²SCAN+rVV10": 2.68, "PBEsol": 2.63, "HSE06": 2.72, "DD-PBE0": 2.69}, "methods_spread_percent_of_r²SCAN's": 3, "methods_agree_on_the_cells'_order": true, "rates": {"about": "log₁₀ of the rate a second of such a move, from each method's mean barrier, with an assumed prefactor of 10¹³ a second, no field, and the film and the charge unchanged. An error of 0.2 eV is 1.5 powers of ten at 400 °C.", "100 °C": {"r²SCAN": -23.1, "r²SCAN+rVV10": -23.2, "PBEsol": -22.5, "HSE06": -23.7, "DD-PBE0": -23.3, "r²SCAN's_slowest_and_fastest_cells": [-23.6, -22.7]}, "400 °C": {"r²SCAN": -7.0, "r²SCAN+rVV10": -7.1, "PBEsol": -6.7, "HSE06": -7.4, "DD-PBE0": -7.1, "r²SCAN's_slowest_and_fastest_cells": [-7.3, -6.8]}}, "by_cell": {"cell 1": {"search": "20 paths that a learned potential proposed, 467 pulls (150 of them drawing together atoms of the film that had lost a bond) and 18 bands met 293 sites and 66 converged saddles, in 21,930 force calls, of which the last 3,762 gained little or nothing. It had gone on from a lower site that was found after it first ended.", "barrier_eV": {"r²SCAN": 2.64, "r²SCAN+rVV10": 2.64, "PBEsol": 2.5, "HSE06": 2.65, "DD-PBE0": 2.59}, "r²SCAN": {"lowest_site": {"film's_bonds_changed": {"broken": {"Te–O": 4}, "made": {"Te–O": 5}}, "neighbours_Å": "O 2.00, O 2.00, O 2.00, O 2.09, O 2.17, Te 2.49", "guest's_Bader_charge_e": 1.32, "cell's_moment_μB": 1.0, "guest's_Hirshfeld_moment_μB": 0.82, "highest_filled_level": {"over_the_film's_valence_edge_eV": 0.69, "share_on_the_guest": 0.57}, "lowest_empty_level": {"over_the_film's_valence_edge_eV": 1.91, "share_on_the_guest": 0.65}, "film's_strain_energy_eV": 5.82, "atoms_within_3.6_Å_of_the_guest_xyz": "O 0.17 0.63 -1.89; O 0.85 1.71 0.57; O -0.45 -0.23 1.94; O -1.35 -1.60 -0.07; O -1.93 0.96 0.29; Te 2.16 -1.24 0.08; Te -2.35 -0.48 1.74; O 3.03 -0.01 1.35; Te 1.25 1.88 2.48; Te -2.44 2.09 -1.32; O 0.68 -3.37 -0.66; O 3.12 -0.51 -1.54"}, "highest_top": {"distance_from_the_lowest_site_Å": 4.7, "film's_bonds_changed_since_then": {"broken": {"Te–O": 5}, "made": {"Te–O": 4}}, "neighbours_Å": "O 2.05, O 2.18, O 2.19, O 2.42, Te 2.45, O 2.72", "guest's_Bader_charge_e": 0.81, "cell's_moment_μB": 1.0, "guest's_Hirshfeld_moment_μB": 0.78, "highest_filled_level": {"over_the_film's_valence_edge_eV": 1.41, "share_on_the_guest": 0.69}, "lowest_empty_level": {"over_the_film's_valence_edge_eV": 2.49, "share_on_the_guest": 0.51}, "film's_strain_energy_eV": 1.66, "atoms_within_3.6_Å_of_the_guest_xyz": "O -1.94 -0.30 -0.58; O -0.97 -0.35 1.93; O 1.59 -0.12 1.50; O 0.40 -1.71 -1.67; Te 0.40 2.02 -1.31; O 0.10 1.96 1.88; Te -1.73 -2.32 1.02; Te 0.50 0.35 3.07; O -1.22 1.51 -2.63; Te -2.78 0.70 -1.95; O 1.26 -3.19 0.64; Te 1.91 -2.74 -1.01; O 1.52 1.55 -2.84"}, "hops": [{"top_eV": 2.63, "neighbours_at_the_top_Å": "O 2.06, O 2.09, O 2.13, O 2.16, O 2.52, O 2.53, Te 2.55", "next_site_eV": 0.37, "neighbours_there_Å": "O 1.92, O 2.02, O 2.06, O 2.18, O 2.30, Te 2.44", "guest_moves_Å": 2.3, "film's_largest_move_Å": 1.8, "lesser_sites_passed": 6}, {"top_eV": 2.49, "neighbours_at_the_top_Å": "O 2.07, O 2.11, O 2.19, O 2.23, Te 2.46", "next_site_eV": 1.61, "neighbours_there_Å": "O 2.01, O 2.02, O 2.08, O 2.09, Te 2.49", "guest_moves_Å": 2.3, "film's_largest_move_Å": 2.0, "lesser_sites_passed": 3}, {"top_eV": 2.64, "neighbours_at_the_top_Å": "O 2.05, O 2.18, O 2.19, O 2.42, Te 2.45, O 2.72", "next_site_eV": 1.54, "neighbours_there_Å": "O 1.99, O 2.02, O 2.05, O 2.19, Te 2.57, Te 3.19", "guest_moves_Å": 2.9, "film's_largest_move_Å": 2.4, "lesser_sites_passed": 2}, {"top_eV": 2.33, "neighbours_at_the_top_Å": "O 2.08, O 2.12, O 2.14, O 2.46, Te 2.75, Te 3.00", "next_site_eV": 1.22, "neighbours_there_Å": "O 2.00, O 2.04, O 2.07, O 2.13, Te 2.45, Te 3.10", "guest_moves_Å": 1.7, "film's_largest_move_Å": 0.9}, {"top_eV": 2.41, "neighbours_at_the_top_Å": "O 1.98, O 2.10, O 2.13, O 2.31, Te 2.65, Te 3.06", "next_site_eV": 1.54, "neighbours_there_Å": "O 2.04, O 2.09, O 2.12, Te 2.44, Te 2.51", "guest_moves_Å": 3.6, "film's_largest_move_Å": 0.6, "lesser_sites_passed": 3}, {"top_eV": 2.48, "neighbours_at_the_top_Å": "O 2.01, O 2.01, O 2.33, Te 2.46, O 2.48, Te 2.68", "next_site_eV": 1.37, "neighbours_there_Å": "O 2.07, O 2.09, O 2.12, Te 2.42, Te 2.47, O 2.52", "guest_moves_Å": 1.2, "film's_largest_move_Å": 0.8}], "film's_bonds_changed_at_the_end": {"broken": {"Te–O": 8}, "made": {"Te–O": 5}}, "lasting_change_in_the_film_eV": 0.0}}, "cell 2": {"search": "8 paths that a learned potential proposed, 240 pulls (90 of them drawing together atoms of the film that had lost a bond) and 7 bands met 198 sites and 38 converged saddles, in 13,408 force calls, of which the last 4,295 gained little or nothing.", "barrier_eV": {"r²SCAN": 2.71, "r²SCAN+rVV10": 2.71, "PBEsol": 2.76, "HSE06": 2.79, "DD-PBE0": 2.78}, "r²SCAN": {"lowest_site": {"film's_bonds_changed": {"broken": {"Te–O": 3}, "made": {"Te–O": 1}}, "neighbours_Å": "O 1.96, O 2.04, O 2.04, O 2.13, O 2.32, Te 2.46", "guest's_Bader_charge_e": 1.23, "cell's_moment_μB": 1.0, "guest's_Hirshfeld_moment_μB": 0.82, "highest_filled_level": {"over_the_film's_valence_edge_eV": 0.97, "share_on_the_guest": 0.59}, "lowest_empty_level": {"over_the_film's_valence_edge_eV": 2.34, "share_on_the_guest": 0.65}, "film's_strain_energy_eV": 5.38, "atoms_within_3.6_Å_of_the_guest_xyz": "O -0.03 -1.90 -0.47; O 1.89 0.42 -0.62; O -1.78 0.05 0.99; O 0.12 2.08 0.46; O 1.24 -1.07 1.65; Te -0.84 0.44 -2.27; Te 2.29 1.49 0.91; O -1.77 -1.41 -2.25; O 0.39 2.44 -2.30; O 0.69 -0.11 -3.31; Te -1.99 -0.89 2.60; Te 1.37 -3.16 -0.37"}, "highest_top": {"distance_from_the_lowest_site_Å": 9.3, "film's_bonds_changed_since_then": {"broken": {"Te–O": 1}, "made": {"Te–O": 3}}, "neighbours_Å": "O 1.97, O 2.09, Te 2.45, Te 2.58", "guest's_Bader_charge_e": 0.61, "cell's_moment_μB": 1.0, "guest's_Hirshfeld_moment_μB": 0.91, "highest_filled_level": {"over_the_film's_valence_edge_eV": 1.3, "share_on_the_guest": 0.75}, "lowest_empty_level": {"over_the_film's_valence_edge_eV": 2.33, "share_on_the_guest": 0.38}, "film's_strain_energy_eV": 1.64, "atoms_within_3.6_Å_of_the_guest_xyz": "O 1.84 0.44 -0.55; O -0.11 2.09 0.01; Te 0.43 -2.06 -1.24; Te -2.29 -0.17 1.18; O -2.63 -0.18 -0.70; Te 2.15 2.26 -1.02; O -2.54 1.70 1.33; O -1.28 -2.06 -2.36; O -0.20 1.99 2.76; O 2.39 -2.43 -0.23; O 1.25 -1.51 -2.82; Te -0.97 3.06 1.37"}, "hops": [{"top_eV": 2.14, "neighbours_at_the_top_Å": "O 2.08, O 2.09, O 2.09, O 2.13, O 2.35, Te 2.55", "next_site_eV": 0.5, "neighbours_there_Å": "O 1.97, O 2.03, O 2.05, O 2.13, O 2.28, Te 2.46", "guest_moves_Å": 3.2, "film's_largest_move_Å": 1.2, "lesser_sites_passed": 8}, {"top_eV": 1.71, "neighbours_at_the_top_Å": "O 2.02, O 2.06, O 2.08, O 2.14, Te 2.54, Te 3.19", "next_site_eV": 0.17, "neighbours_there_Å": "O 1.97, O 2.02, O 2.03, O 2.04, Te 2.47", "guest_moves_Å": 2.3, "film's_largest_move_Å": 1.4, "lesser_sites_passed": 4}, {"top_eV": 2.57, "neighbours_at_the_top_Å": "O 2.02, O 2.07, O 2.13, O 2.21, Te 2.58", "next_site_eV": 0.15, "neighbours_there_Å": "O 1.98, O 1.99, O 2.04, O 2.07, O 2.26, Te 2.45", "guest_moves_Å": 1.6, "film's_largest_move_Å": 1.4, "lesser_sites_passed": 2}, {"top_eV": 2.65, "neighbours_at_the_top_Å": "O 1.93, O 2.06, O 2.08, O 2.10, O 2.19, Te 2.60, Te 2.72", "next_site_eV": 1.1, "neighbours_there_Å": "O 1.90, O 1.96, O 2.02, O 2.18, Te 2.47", "guest_moves_Å": 2.0, "film's_largest_move_Å": 1.6, "lesser_sites_passed": 4}, {"top_eV": 2.68, "neighbours_at_the_top_Å": "O 2.08, O 2.10, O 2.17, O 2.41, Te 2.68", "next_site_eV": 1.01, "neighbours_there_Å": "O 2.04, O 2.05, O 2.07, O 2.12, O 2.47, Te 2.50", "guest_moves_Å": 6.1, "film's_largest_move_Å": 1.0, "lesser_sites_passed": 15}, {"top_eV": 2.71, "neighbours_at_the_top_Å": "O 1.97, O 2.09, Te 2.45, Te 2.58", "next_site_eV": 0.95, "neighbours_there_Å": "O 2.02, O 2.03, O 2.04, O 2.15, Te 2.67", "guest_moves_Å": 3.6, "film's_largest_move_Å": 0.7, "lesser_sites_passed": 3}], "film's_bonds_changed_at_the_end": {"broken": {"Te–O": 1}, "made": {"Te–O": 3}}, "lasting_change_in_the_film_eV": -0.07}}}, "run_times": ["further relaxations at one charge, in r²SCAN at the searches' cutoff, in our DFT code, 2 runs (103 atoms): 222 to 236 s each on one H100.", "a stretch of the search for hops, in r²SCAN at the searches' cutoff, in our DFT code, 6 runs (103 atoms): 883 to 2,248 s each on one H100.", "searches for saddles and their ends with a learned potential, and not DFT, 6 runs (103 atoms): 689 to 849 s each on one shared H100.", "saddles from proposed paths, in r²SCAN at the searches' cutoff, in our DFT code, 3 runs (103 atoms): 438 to 739 s each on one H100.", "relaxations of the film with the guest taken out, in r²SCAN at the searches' cutoff, in our DFT code, 3 runs (102 atoms): 529 to 547 s each on 4 vCPUs (AMD EPYC 9755).", "single points in r²SCAN, with the search for lower states, in our DFT code, 9 runs (102 to 103 atoms): 56 to 2,323 s each on 8 vCPUs (AMD EPYC, AMD EPYC 9755, Intel Xeon).", "single points in r²SCAN, then r²SCAN+rVV10, then PBEsol, with the search for lower states, in our DFT code, 6 runs (103 atoms): 236 to 549 s each on 8 vCPUs (AMD EPYC, AMD EPYC 9755).", "single points in HSE06, then DD-PBE0, with the search for lower states, in our DFT code, 6 runs (103 atoms): 30 to 51 s each on one H100."]}